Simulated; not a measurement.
{"formula": "TiNiAl2", "space_group": "P4/mmm", "property": "relaxed structure and formation energy", "method": {"name": "r²SCAN", "program": "dft", "known_error": "On alloys and other crystals with few anions or none in our tests, it missed measured formation enthalpies by 0.05 eV per atom and volumes by 1.5% on average. Its competing phases and elements may have used any of our builds. Put on one zero, their energies agreed within 0.13 meV per atom in nine of ten, but about one magnetic run in fifty ended in another state."}, "notes": ["A learned potential took the relaxation's first steps, and DFT finished it. No distortion of lower symmetry was looked for, except any that an order of spins or orbitals brings, so the crystal may be unstable against one.", "The hull is built from a list of measured and predicted phases of these elements, in the same method. Most of those were relaxed by a learned potential and then loosely by DFT, which in a few left the potential's cell as it was.", "In our tests the cohesive energies of 22 transition metals missed by 0.4 eV per atom on average, and a compound carries its elements' errors in proportion.", "The states at the Fermi level are averaged over about 0.1 eV.", "The formation energy is relative to ω-Ti (lower in r²SCAN than its usual form), ferromagnetic fcc Ni and fcc Al.", "Our list of phases has no other structure of this formula, so none was compared."], "structure": {"cell": {"a": 2.842, "c": 6.854}, "sites": [["Ti", "1a", 0, 0, 0], ["Ni", "1b", 0, 0, 0.5], ["Al", "2h", 0.5, 0.5, 0.2887]], "relaxed_in": "r²SCAN", "before_relaxation": {"source": "a calculated one from the Alexandria database", "space_group": "P4/mmm", "cell": {"a": 2.855, "c": 6.917}, "sites": [["Ti", "1a", 0, 0, 0], ["Ni", "1b", 0, 0, 0.5], ["Al", "2h", 0.5, 0.5, 0.2871]]}}, "values": {"formation_energy_eV_per_atom": -0.579, "energy_above_hull_meV_per_atom": 14, "cohesive_energy_eV_per_atom": 4.71, "band_gap_eV": 0.0, "states_at_fermi_level_per_eV_per_atom": 0.44, "unenhanced_sommerfeld_coefficient_mJ_per_K2_per_mol_of_atoms": 1.04, "density_g_per_cm3": 4.82, "volume_Å3_per_atom": 13.83, "magnetic_order": "none", "dimensions_of_bonding": 3, "is_polar": false, "nearest_neighbours_Å": {"Ni–Al": 2.48, "Ti–Al": 2.82}, "neighbours": {"Ti": "8 Al at 2.82 Å and 4 Ti at 2.84 Å [cuboctahedron]", "Ni": "8 Al at 2.48 Å and 4 Ni at 2.84 Å [distorted cuboctahedron]", "Al": "4 Ni at 2.48 Å, 4 Ti at 2.82 Å and 5 Al (4 at 2.84 and 1 at 2.90 Å)"}, "shortest_distances_of_other_pairs_Å": {"Ti–Ni": 3.43}, "lowest_mixture_of_other_formulas": [{"formula": "Ti6Ni7Al16", "space_group": "Fm-3m", "share_of_atoms": 0.644, "formation_energy_eV_per_atom": -0.604, "structure_is_from": "the Materials Project"}, {"formula": "Ti4Ni3Al5", "space_group": "Amm2", "share_of_atoms": 0.333, "formation_energy_eV_per_atom": -0.569, "structure_is_from": "our own calculations"}, {"formula": "Ni2TiAl", "space_group": "Fm-3m", "share_of_atoms": 0.022, "formation_energy_eV_per_atom": -0.636, "structure_is_from": "the Materials Project"}], "energy_above_that_mixture_meV_per_atom": 14}, "notes_on_the_results": {"notes": ["The relaxed crystal is itself among the listed phases, one from Alexandria.", "No lower state came from starting with parallel or opposed spins."]}, "run_times": {"relaxation_and_ground_state": ["The learned potential PET-OMat, first guess at the structure, which DFT may not use (4 atoms): 8 s on 4 vCPUs (AMD EPYC).", "r²SCAN single point, 9 runs: from 7 s (4 atoms, 192 k-points, spin-polarised) to 14 s (8 atoms, 288 k-points, spin-polarised, light settings) on 4 vCPUs (AMD EPYC), summing to 87 s.", "r²SCAN relaxation (4 atoms, 648 k-points, 5 steps): 10 s on 4 vCPUs (AMD EPYC).", "r²SCAN relaxation (4 atoms, 3,888 k-points, 4 steps): 8 s on 16 vCPUs (AMD EPYC).", "r²SCAN single point with band energies (4 atoms, 768 k-points, bands at 337 k-points): 11 s on 4 vCPUs (AMD EPYC).", "Together these used 9.9 vCPU-minutes."]}}